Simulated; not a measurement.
{"material": "amorphous SiO₂/largely crystalline HfO₂ with an oxide layer of 75% Sc and 25% Ta", "family": "dipole layers between amorphous silica and largely crystalline hafnia", "design": {"dopant": "Ta", "codopant": "Sc", "share": 75}, "added_cations_1e14_per_cm2": {"Sc": 5.44, "Ta": 1.81}, "method": "Learned potentials made this structure. NEP89 quenched the two films, and PET-MAD relaxed them, and then, with every mass set to 25 u, melted the middle of the stack at 5000 K, held it at 3200 K for 4.5 ps, cooled it to 1400 K in 9 ps and then to 100 K, and relaxed it. r²SCAN at 500 eV (PAW, Γ point, dipole correction) then relaxed it for up to 12 steps, towards 0.12 eV/Å. Atoms tagged 0 stayed where the potentials put them, and those tagged 2 moved as one body. The undoped stacks' and crystalline oxides' values were calculated beforehand in the DFT code, with the same PAW files. A threshold shift is the vacuum step of a blank, which is the same stack with a layer of HfO₂, less this stack's.", "check_against_measurements": "This method missed its check: for six elements, differences between mean shifts were 0.32 V off, where 0.25 was allowed and predicting no change gives 0.44. That supports a large change's direction, and not its size. The other quantities are unchecked. Measured with Sc alone, in other stacks: −0.05 V for a whole film of its oxide, with fixed charge taken out (Adachi et al., ECS Transactions 11(4), 157, 2007).", "limits": "There is no silicon channel, gate metal or fixed charge, and the layer was put at the interface by hand. The potentials have no explicit long-range electrostatics. PET-MAD's energies favour large dipoles more than r²SCAN's do, so it probably exaggerates differences between layers. The slab's free faces can set its gap. The melt's height is fixed by an assumed volume for each oxide, which the added thickness mostly repeats.", "note": "This is one small glass. Its step scatters from glass to glass by 0.6 to 1.2 V, depending on the layer, so only the mean of many is a prediction. A state's shares are as the DFT code divides it among the atoms, and another division would give other shares.", "zero_of_the_shifts": "The blank only adds HfO₂ to HfO₂, which should shift nothing, yet its vacuum step lies 0.26 ± 0.05 V from that of the stack with no layer, for an unknown cause. So the zero of these shifts is unsure by about that much, and those from the blank were mostly more negative than the measured ones. This layer's mean shift is negative from the blank and positive from the stack with no layer, so the calculation doesn't show which way it moves a threshold.", "threshold_shift_of_all_cells_V": {"mean": -0.131, "standard_error": 0.081, "cells": 126, "mean_from_the_stack_with_no_layer": 0.129}, "r2SCAN": {"vacuum_step_hafnia_less_silica_eV": -1.552, "slab_gap_eV": 4.303, "highest_filled_state_shares": {"O": 0.95, "Si": 0.02, "Hf": 0.01, "Sc": 0.02, "Ta": 0.01}, "lowest_empty_state_shares": {"O": 0.36, "Si": 0.01, "Hf": 0.11, "Sc": 0.12, "Ta": 0.41}, "threshold_shift_V": -0.344, "largest_force_left_eV_per_angstrom": 0.066, "dopants": {"Sc": {"effective_coordination_number": 4.63, "oxygen_bond_angstrom": 2.054, "share_of_its_oxygens_on_Si": 0.44, "share_of_its_oxygens_on_Hf": 0.6}, "Ta": {"effective_coordination_number": 5.04, "oxygen_bond_angstrom": 1.95, "share_of_its_oxygens_on_Si": 0.1, "share_of_its_oxygens_on_Hf": 0.5}}, "Si_O_Si_bridges": 42, "oxygens_on_one_Si": 12, "O_O_bonds": 0}, "structure_from_the_learned_potentials": {"cell_angstrom": [10.5, 10.5, 29.0], "elements": "O O O O Si Si O Si Si Si Si O O Si O O O O Si O O O Si O O O Si Si O Si Si Si Si O O O O Si O O O Si O Si O O O O Si O O O O O O Si Si O Si O O O O O Si O O O O Si O O Hf O O O O O O O O O O O O O O Hf O Hf O Hf O O Hf O O O O O Hf Hf O Hf O O O O O Hf O Hf Hf Hf O Hf O Hf O Hf O O O O O O Hf Hf Hf O Hf O O O Hf Hf Hf O O O O Hf Hf O Sc O O O Ta Sc O O O O O Ta O O O Sc O O O Sc Sc Sc", "tags": "1110011010111111010010010010010001010111011110111000001101001110101001011121111211222112221122121211212122222221122212121212111222121121211211121111111111111111111111", "positions_angstrom": [[1.652, 3.5, 10.772], [7.856, 6.841, 13.418], [1.466, 4.744, 12.996], [1.158, 9.436, 7.33], [10.282, 9.322, 8.136], [6.623, 6.066, 12.688], [4.401, 1.289, 12.389], [3.871, 9.848, 6.644], [2.342, 3.482, 12.239], [7.702, 5.45, 6.595], [3.54, 0.323, 9.49], [4.163, 7.094, 10.934], [1.173, 6.131, 10.846], [9.255, 6.504, 14.18], [4.007, 9.079, 12.837], [9.637, 3.137, 12.76], [6.388, 6.367, 6.396], [9.84, 1.278, 10.893], [8.786, 3.986, 8.988], [4.925, 8.612, 6.474], [10.245, 4.603, 9.252], [4.45, 1.598, 8.965], [5.206, 7.167, 7.157], [3.219, 0.143, 15.072], [5.641, 7.363, 8.722], [8.546, 9.056, 5.556], [4.001, 7.512, 12.487], [4.771, 2.083, 7.452], [7.656, 3.997, 5.861], [1.186, 4.794, 9.904], [1.164, 9.407, 5.718], [3.706, 4.853, 8.052], [9.131, 0.048, 5.959], [4.786, 5.01, 9.3], [3.899, 6.18, 7.116], [8.268, 3.371, 10.409], [9.299, 10.493, 7.588], [8.838, 2.374, 11.599], [7.42, 1.839, 12.382], [5.709, 9.358, 16.171], [9.624, 7.906, 7.675], [10.011, 8.656, 16.334], [2.546, 7.053, 12.996], [7.087, 0.587, 13.477], [4.491, 10.02, 10.519], [0.422, 7.996, 5.31], [2.044, 0.676, 10.072], [6.526, 6.186, 11.065], [5.306, 6.402, 9.99], [3.931, 3.467, 7.22], [6.352, 2.299, 7.32], [4.395, 0.877, 6.409], [0.125, 0.099, 5.252], [2.744, 9.601, 5.459], [0.424, 9.469, 19.856], [0.6, 0.182, 10.789], [9.46, 7.758, 6.04], [10.419, 6.814, 13.103], [7.792, 2.586, 6.666], [8.871, 6.288, 5.82], [6.779, 4.528, 13.141], [7.729, 2.608, 16.161], [9.501, 7.406, 15.469], [8.246, 1.367, 5.677], [4.809, 10.287, 12.075], [8.867, 2.793, 7.878], [3.859, 3.932, 12.262], [2.251, 5.004, 8.751], [7.91, 5.144, 8.201], [1.263, 6.274, 12.443], [3.472, 9.816, 8.232], [0.041, 9.534, 9.728], [0.326, 3.501, 14.317], [0.366, 8.078, 17.672], [1.428, 9.499, 23.745], [9.315, 4.952, 14.724], [8.702, 9.543, 16.778], [8.403, 4.333, 18.153], [3.187, 4.343, 18.106], [6.671, 6.001, 23.748], [3.124, 9.534, 20.095], [3.917, 6.067, 16.172], [1.743, 7.749, 21.928], [9.486, 9.504, 23.695], [9.483, 6.008, 23.702], [5.844, 4.176, 17.931], [0.99, 0.816, 18.169], [5.524, 0.751, 23.316], [4.273, 4.258, 21.735], [8.115, 6.004, 22.226], [5.669, 9.402, 19.711], [4.465, 7.702, 19.615], [4.273, 0.751, 21.73], [6.999, 4.253, 21.932], [7.072, 5.897, 18.367], [6.998, 0.752, 21.932], [3.084, 5.95, 20.07], [4.229, 6.011, 23.693], [6.883, 5.998, 16.186], [0.424, 2.591, 19.935], [5.527, 4.253, 23.32], [4.641, 0.675, 19.563], [6.997, 7.753, 21.934], [4.596, 4.121, 19.624], [1.746, 0.751, 21.928], [9.525, 0.752, 21.742], [9.485, 2.502, 23.697], [6.672, 9.503, 23.748], [1.744, 4.255, 21.922], [2.861, 9.5, 22.212], [4.23, 9.504, 23.685], [9.901, 0.833, 19.645], [1.897, 9.531, 18.432], [0.281, 0.751, 23.323], [9.524, 4.255, 21.743], [5.523, 7.752, 23.32], [0.497, 9.653, 15.552], [0.281, 4.252, 23.323], [2.952, 7.732, 18.205], [0.278, 7.75, 23.326], [0.172, 1.79, 15.224], [1.427, 5.997, 23.746], [8.352, 9.586, 19.892], [1.428, 2.504, 23.739], [2.082, 3.976, 15.494], [3.201, 2.406, 19.948], [7.259, 2.546, 18.297], [2.864, 6.002, 22.214], [8.113, 9.503, 22.224], [4.23, 2.503, 23.684], [9.768, 4.31, 19.632], [6.672, 2.502, 23.744], [5.613, 5.94, 19.834], [8.822, 1.227, 18.033], [8.115, 2.502, 22.222], [9.621, 7.849, 19.63], [2.862, 2.504, 22.21], [5.732, 2.426, 19.791], [8.39, 2.568, 20.092], [9.526, 7.749, 21.742], [0.398, 6.214, 19.743], [1.878, 5.985, 18.452], [7.026, 9.298, 18.086], [4.273, 7.751, 21.732], [7.25, 4.276, 15.246], [1.784, 2.326, 13.225], [0.681, 4.341, 18.088], [8.392, 0.196, 14.254], [4.671, 0.537, 16.074], [5.346, 2.922, 13.034], [5.259, 6.823, 13.353], [5.745, 7.594, 17.941], [5.168, 3.847, 14.895], [8.238, 7.58, 18.202], [4.089, 2.283, 16.719], [3.787, 4.157, 16.143], [6.365, 9.986, 12.522], [3.644, 0.045, 17.841], [8.376, 5.985, 20.121], [5.419, 7.296, 15.883], [5.912, 1.187, 14.529], [0.935, 10.208, 12.291], [6.152, 0.748, 17.908], [9.019, 0.974, 15.981], [1.785, 2.642, 18.469], [1.374, 0.352, 14.12]]}, "structure_after_r2SCAN": {"cell_angstrom": [10.5, 10.5, 29.0], "elements": "O O O O Si Si O Si Si Si Si O O Si O O O O Si O O O Si O O O Si Si O Si Si Si Si O O O O Si O O O Si O Si O O O O Si O O O O O O Si Si O Si O O O O O Si O O O O Si O O Hf O O O O O O O O O O O O O O Hf O Hf O Hf O O Hf O O O O O Hf Hf O Hf O O O O O Hf O Hf Hf Hf O Hf O Hf O Hf O O O O O O Hf Hf Hf O Hf O O O Hf Hf Hf O O O O Hf Hf O Sc O O O Ta Sc O O O O O Ta O O O Sc O O O Sc Sc Sc", "tags": "1110011010111111010010010010010001010111011110111000001101001110101001011121111211222112221122121211212122222221122212121212111222121121211211121111111111111111111111", "positions_angstrom": [[1.617, 3.458, 10.73], [7.94, 6.801, 13.197], [1.488, 4.693, 12.948], [1.158, 9.436, 7.33], [10.282, 9.322, 8.136], [6.687, 6.014, 12.557], [4.443, 1.234, 12.296], [3.871, 9.848, 6.644], [2.341, 3.424, 12.179], [7.702, 5.45, 6.595], [3.571, 0.307, 9.49], [4.175, 7.029, 10.881], [1.229, 6.109, 10.818], [9.301, 6.528, 14.027], [4.071, 9.02, 12.78], [9.639, 3.109, 12.759], [6.388, 6.367, 6.396], [9.906, 1.282, 10.868], [8.786, 3.986, 8.988], [4.925, 8.612, 6.474], [10.238, 4.619, 9.239], [4.45, 1.598, 8.965], [5.206, 7.167, 7.157], [3.262, 0.186, 14.837], [5.641, 7.363, 8.722], [8.546, 9.056, 5.556], [4.055, 7.459, 12.422], [4.771, 2.083, 7.452], [7.656, 3.997, 5.861], [1.182, 4.774, 9.884], [1.164, 9.407, 5.718], [3.706, 4.853, 8.052], [9.131, 0.048, 5.959], [4.812, 4.97, 9.267], [3.899, 6.18, 7.116], [8.292, 3.369, 10.405], [9.299, 10.493, 7.588], [8.885, 2.356, 11.564], [7.468, 1.775, 12.272], [5.759, 9.413, 15.958], [9.624, 7.906, 7.675], [10.018, 8.628, 16.24], [2.634, 6.978, 12.983], [7.146, 0.542, 13.365], [4.549, 9.959, 10.458], [0.422, 7.996, 5.31], [2.088, 0.641, 10.108], [6.576, 6.14, 10.95], [5.323, 6.362, 9.939], [3.931, 3.467, 7.22], [6.352, 2.299, 7.32], [4.395, 0.877, 6.409], [0.125, 0.099, 5.252], [2.744, 9.601, 5.459], [0.278, 9.477, 19.448], [0.631, 0.155, 10.779], [9.46, 7.758, 6.04], [10.523, 6.837, 13.034], [7.792, 2.586, 6.666], [8.871, 6.288, 5.82], [6.833, 4.486, 13.021], [7.675, 2.629, 15.957], [9.416, 7.594, 15.2], [8.246, 1.367, 5.677], [4.863, 10.231, 12.009], [8.867, 2.793, 7.878], [3.861, 3.865, 12.176], [2.251, 5.004, 8.751], [7.91, 5.144, 8.201], [1.344, 6.231, 12.406], [3.472, 9.816, 8.232], [0.054, 9.522, 9.724], [0.356, 3.491, 14.3], [0.217, 7.791, 17.514], [1.239, 9.568, 23.472], [9.38, 5.016, 14.654], [8.819, 9.617, 16.72], [8.18, 4.398, 17.871], [2.993, 4.451, 17.892], [6.482, 6.07, 23.474], [2.948, 9.607, 19.786], [3.919, 6.098, 15.879], [1.554, 7.818, 21.655], [9.297, 9.573, 23.422], [9.293, 6.078, 23.429], [5.602, 4.268, 17.605], [0.904, 0.916, 17.954], [5.334, 0.821, 23.043], [4.084, 4.328, 21.462], [7.926, 6.074, 21.952], [5.517, 9.47, 19.465], [4.26, 7.775, 19.336], [4.084, 0.821, 21.457], [6.81, 4.323, 21.659], [6.879, 5.976, 18.131], [6.809, 0.822, 21.658], [2.889, 6.059, 19.822], [4.04, 6.08, 23.42], [6.83, 6.095, 15.952], [0.234, 2.674, 19.67], [5.338, 4.322, 23.046], [4.448, 0.722, 19.299], [6.808, 7.822, 21.661], [4.389, 4.2, 19.379], [1.557, 0.821, 21.655], [9.336, 0.822, 21.468], [9.296, 2.572, 23.423], [6.483, 9.572, 23.474], [1.554, 4.324, 21.649], [2.672, 9.57, 21.938], [4.041, 9.573, 23.412], [9.813, 0.854, 19.403], [1.753, 9.572, 17.985], [0.091, 0.82, 23.05], [9.335, 4.324, 21.47], [5.334, 7.821, 23.047], [0.8, 9.536, 15.798], [0.092, 4.321, 23.05], [2.796, 7.755, 17.902], [0.089, 7.819, 23.053], [0.175, 1.743, 15.162], [1.238, 6.067, 23.473], [8.212, 9.624, 19.679], [1.239, 2.574, 23.466], [2.108, 3.934, 15.412], [3.011, 2.477, 19.686], [7.087, 2.608, 18.081], [2.674, 6.072, 21.941], [7.924, 9.572, 21.951], [4.041, 2.573, 23.411], [9.56, 4.365, 19.368], [6.483, 2.572, 23.47], [5.418, 5.993, 19.58], [8.658, 1.298, 17.877], [7.926, 2.572, 21.949], [9.464, 7.87, 19.384], [2.673, 2.573, 21.936], [5.531, 2.506, 19.504], [8.179, 2.69, 19.847], [9.336, 7.819, 21.468], [0.206, 6.201, 19.611], [1.616, 6.08, 18.23], [6.893, 9.342, 17.897], [4.083, 7.82, 21.459], [7.267, 4.339, 15.113], [1.783, 2.277, 13.171], [0.452, 4.431, 17.802], [8.448, 0.143, 14.153], [4.688, 0.591, 15.888], [5.381, 2.881, 12.928], [5.343, 6.78, 13.243], [5.576, 7.658, 17.704], [5.202, 3.821, 14.76], [8.062, 7.635, 17.96], [4.074, 2.286, 16.574], [3.846, 4.212, 16.022], [6.417, 9.922, 12.445], [3.564, -0.003, 17.545], [8.172, 6.038, 19.848], [5.378, 7.372, 15.612], [5.974, 1.184, 14.385], [0.932, 10.156, 12.285], [6.039, 0.794, 17.673], [8.948, 1.034, 15.871], [1.604, 2.761, 18.203], [1.397, 0.358, 14.068]]}, "run_times": ["melt and quench of 2 cells with the learned potential PET-MAD, 64 runs (166 atoms): 2,144 to 5,477 s each on 4 vCPUs (AMD EPYC, Intel Xeon).", "r²SCAN relaxation, 127 runs (166 atoms): 121 to 1,001 s each on 16 vCPUs (AMD EPYC, Intel Xeon).", "HSE06 single point, 4 runs (166 atoms): 422 to 528 s each on 16 vCPUs (AMD EPYC)."]}